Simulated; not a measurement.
{"formula": "LiInGeO4", "space_group": "Pnma", "property": "refractive index and optical absorption", "method": {"name": "r²SCAN by independent particles, moved to HSE06's gap, without excitons, local fields, phonons or spin–orbit coupling", "program": "dft", "known_error": "In our tests on 54 crystals with direct gaps over 1.2 eV, it missed the refractive index measured below the gap by 3% on average, while Abbe numbers were about a quarter too high, and absorption near the edge was often only half the measured."}, "notes": ["The remaining notes are on the crystal's structure and ground state.", "The gap in r²SCAN is typically 20 to 30% too narrow, by our tests."], "structure": {"cell": {"a": 10.738, "b": 6.088, "c": 4.999}, "sites": [["Li", "4a", 0, 0, 0], ["In", "4c", 0.2282, 0.25, 0.4912], ["Ge", "4c", 0.4135, 0.25, 0.9395], ["O", "4c", 0.0599, 0.25, 0.712], ["O", "4c", 0.4064, 0.25, 0.2847], ["O", "8d", 0.166, 0.5317, 0.2721]], "relaxed_in": "r²SCAN", "starting_structure": "a calculated one from the Materials Project"}, "values": {"refractive_index_at_long_wavelengths": 1.81, "electronic_permittivity": 3.26, "refractive_index_at_589_nm": 1.83, "refractive_index_at_589_nm_by_polarisation": {"along a": 1.84, "along b": 1.81, "along c": 1.85}, "birefringence_at_long_wavelengths": 0.039, "birefringence_at_589_nm": 0.039, "abbe_number": 40, "onset_of_direct_absorption_at_1_per_μm_eV": 4.5, "onset_above_band_gap_eV": 0.24, "onset_of_direct_absorption_at_10_per_μm_eV": 5.32, "direct_absorption_at_589_nm_per_μm": 0, "efficiency_of_an_ideal_solar_cell_0.5_μm_thick_by_direct_absorption_percent": 0.0}, "ground_state": {"method": "r²SCAN", "program": "dft", "energy_above_hull_meV_per_atom": 0, "magnetic_order": "none"}, "notes_on_the_results": {"notes": ["Every transition is moved up by 1.09 eV, which makes the least direct gap 4.26 eV, as in HSE06. That is also its band gap.", "The transition across r²SCAN's least direct gap, at Γ, is forbidden or nearly so: its Kane energy 2|p|²/m is under 0.01 eV. The first transition at that point whose mean Kane energy is 1 eV or more lies 0.16 eV higher.", "Some polarisation reaches 1 per μm at 4.43 eV, and at 4.94 eV all of them do, a spread of 0.51 eV. By axis, it is first reached at 4.77 eV along a, 4.43 eV along b and 4.94 eV along c.", "Up to 11 eV, the mean ε₂, smoothed, has peaks of 2.8 at 8.5 eV and 2.7 at 9.7 eV.", "The onsets share the error of HSE06's gap. In our tests on crystals other than halides to which it gave 4 to 6 eV, HSE06 missed 14 measured band gaps by 0.4 eV on average, nearly always too narrow, and 28 edges of absorption by as much, either way."]}, "run_times": {"this_property": ["HSE06 single point with band energies (28 atoms, 18 k-points, bands at 7 k-points): 23 s on 16 vCPUs (Intel Xeon 6975P-C).", "r²SCAN single point with independent-particle optics, 2 runs (28 atoms, 48 k-points): 28 s (1 k-point for the optics, 42 empty bands) and 9.5 min (75 empty bands) on 4 vCPUs (AMD EPYC).", "Together these used 46 vCPU-minutes."]}}